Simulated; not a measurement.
{"formula": "PtGeSe", "space_group": "Pca2_1", "property": "point defect", "of": {"defect": "F on Se's site"}, "method": {"name": "HSE06 supercell at one k-point, with the atoms held where r²SCAN left them after a search in PBEsol, and corrected for its size", "program": "VASP 6.6.1, with our DFT code for the band gap and the permittivities, and pydefect 0.10.1 for the correction", "known_error": "Twenty donors' levels were 0.13 eV from measured ones on average, but the eight deeper than 0.1 eV were 0.3 off and the worst 1.2."}, "notes": ["Charges from +1 to −1 were calculated, in a supercell of 48 atoms whose images lie 10.5 Å apart. There, at one mean-value k-point, away from Γ, VASP relaxed eight defect structures with PBEsol, and then, with r²SCAN, the best at each charge that the defect held. A relaxation stops, often at its first step in the second functional, once it is predicted to gain under 4 meV more in the first or 8 meV in the second, and that gain is counted. One that runs out of steps may have up to 50 meV left. The size correction (after Kumagai and Oba) uses a static permittivity of 23 to 26 by axis.", "Only the nearest neighbours are listed, so longer bonds may be left out.", "A shallow level's depth isn't the hybrid's own, since the model takes its mass and permittivity from the study in r²SCAN."], "caution": "Some of these results are doubtful; see the notes after them.", "structure": {"cell": {"a": 6.054, "b": 6.111, "c": 6.025}, "sites": [["Pt", "4a", -0.0095, 0.2605, 0], ["Ge", "4a", 0.1177, 0.6253, 0.1212], ["Se", "4a", 0.1166, 0.1368, 0.3886]], "relaxed_in": "r²SCAN", "starting_structure": "a measured one from the Crystallography Open Database"}, "values": {"host_band_gap_eV": 0.85, "stable_charges": [1, 0], "further_charges_may_be_stable": true, "transition_levels": [{"charges": "+1/0", "above_valence_band_eV": 0.85, "below_conduction_band_eV": 0.0, "kind": "shallow donor"}]}, "ground_state": {"method": "r²SCAN", "program": "our DFT code", "energy_above_hull_meV_per_atom": 0, "magnetic_order": "none"}, "notes_on_the_results": {"notes": ["VASP then ran HSE06 on two of the defect's structures and on the perfect cell, with the atoms held. Those are the states that were stable in r²SCAN or might become so, and the hybrid hasn't tested any other charge. The valence-band top is the perfect cell's highest level, moved by r²SCAN's step from its k-point to the true top, and the gap of 0.9 eV is HSE06's by our DFT code. These values leave out spin–orbit coupling, which hardly changes the ground state's gap.", "As the Fermi level rises through the gap, the defect's charge goes from +1 to 0. (+1/0) is shallow: no deeper state of its electron was found, and a hydrogen-like model with a calculated band mass of 0.19 free-electron masses binds it by under 0.01 eV. No negative state was found to be stable in the gap.", "Counting from the valence-band top, the study from r²SCAN's energies, in the same gap, has (+1/0) shallow, under 0.01 eV from the conduction-band bottom by a hydrogen-like model.", "At a charge of +1, it has 1 Ge at 1.92 Å and 1 Pt at 2.72 Å, where Se had 1 Ge at 2.47 Å and 3 Pt at 2.58 to 2.60 Å (of which 2 Pt are now 2.84 Å away), and lies 0.5 Å off the site.", "In HSE06 some of the charge is in a band at a charge of 0, so that state is left out.", "This method can miss carriers that trap themselves on low-spin Co in its oxides, so it may miss one on Pt here, and a shallow level may in truth be deep. At a charge of −1 the extra electrons spread widely from each of the search's usual starting structures that settled in PBEsol, whose conduction band lies too low. So four distorted starting structures were relaxed again at a k-point where that band lies 0.17 eV higher. None gave a settled structure with those electrons localised in the gap. A DX centre isn't ruled out.", "These further numbers aren't settled. A state at a charge of 0 isn't counted, since some of the charge is in a band. If it is counted, then by HSE06's own states, at +1 and 0, (+1/0) lies 0.14 eV inside the conduction band. The energy of so spread an electron depends on the cell. At its one k-point, the perfect crystal's lowest empty level lies 0.54 eV above the conduction-band bottom, and the electron gains up to 0.15 eV by exchange with itself.", "The remaining notes are on the crystal's structure and ground state.", "At its size, the gap in r²SCAN is typically 20 to 40% too narrow, by our tests, and can be under half the real one."]}, "run_times": {"this_property": ["Our DFT code, HSE06 single point with band energies (12 atoms, 5×5×5 k-mesh, bands at 6 k-points): 4.4 min on 16 vCPUs (AMD EPYC).", "Our DFT code, HSE06 single point (12 atoms, 5×5×5 k-mesh): 2.8 min on 16 vCPUs (AMD EPYC).", "Our DFT code, r²SCAN single point with band energies (12 atoms, 5×5×5 k-mesh, bands at 4 k-points): 18 s on 4 vCPUs (AMD EPYC).", "Our DFT code, r²SCAN DFPT Γ-point phonons, permittivity and Born charges with their ground state (12 atoms, 96 k-points, 8×8×8 k-mesh for the density and further k-points of its own for the field's response): 3.2 min on 16 vCPUs (AMD EPYC).", "pydefect, finite-size charge corrections, 8 runs: 2 s each on 4 vCPUs, summing to 16 s.", "Its runs, timed or not, include those on the perfect crystal, and the semilocal search for the defect's structures."]}}